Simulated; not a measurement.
{"formula": "C19H25NO8", "space_group": "P1", "property": "effective masses", "method": {"name": "r²SCAN+rVV10 without spin–orbit coupling or phonons, as the bare bands' conductivity masses, averaged over each edge's carriers at 300 K", "program": "The DFT code and BoltzTraP2 26.3.1"}, "notes": ["A carrier's mass is the harmonic mean over directions.", "The distance to the next band is the least at one k-point, among the states within 0.1 eV of the edge.", "A density-of-states mass gives the effective density of states at 300 K, and can lie under the conductivity mass where a band isn't parabolic.", "Values are capped at 50 mₑ. A heavier mass is only rough, and the interpolation's noise can make it far too light.", "Coordinates of k are in the reciprocal axes of the conventional cell.", "The remaining notes are on the crystal's structure and ground state.", "In a crystal of molecules, the gap in r²SCAN+rVV10 was typically 35 to 45% narrower than by G₀W₀ in our tests."], "caution": "Some of these results are doubtful; see the notes after them.", "structure": {"cell": {"a": 5.02, "b": 9.727, "c": 9.954, "alpha": 84.44, "beta": 77.35, "gamma": 88.75}, "sites": [["C", "1a", 0, 0, 0], ["C", "1a", -0.0089, 0.4732, 0.7015], ["C", "1a", 0.0118, 0.7809, 0.3247], ["C", "1a", 0.1334, 0.7497, 0.645], ["C", "1a", 0.1728, 0.5278, 0.7697], ["C", "1a", 0.1509, 0.1845, 0.2882], ["C", "1a", 0.2427, 0.6668, 0.742], ["C", "1a", 0.2234, 0.5542, 0.2914], ["C", "1a", 0.3372, 0.3078, 0.277], ["C", "1a", 0.4225, 0.7332, 0.8167], ["C", "1a", 0.4741, 0.2958, 0.3994], ["C", "1a", 0.5378, 0.3218, 0.1378], ["C", "1a", 0.6694, 0.7069, 0.9916], ["C", "1a", 0.643, 0.1427, 0.7137], ["C", "1a", 0.8381, 0.7869, 0.4715], ["C", "1a", 0.8809, 0.557, 0.6053], ["C", "1a", 0.905, 0.8856, 0.2246], ["C", "1a", 0.9165, 0.3257, 0.739], ["C", "1a", 0.9523, 0.6962, 0.5757], ["H", "1a", 0.0529, 0.1, 0.0267], ["H", "1a", 0.0175, 0.1704, 0.3911], ["H", "1a", 0.1247, 0.9792, 0.9005], ["H", "1a", 0.0231, 0.1991, 0.2127], ["H", "1a", 0.1893, 0.8581, 0.6259], ["H", "1a", 0.2241, 0.8086, 0.3205], ["H", "1a", 0.2541, 0.4617, 0.8449], ["H", "1a", 0.2761, 0.0921, 0.2703], ["H", "1a", 0.324, 0.3108, 0.4944], ["H", "1a", 0.4284, 0.3416, 0.0543], ["H", "1a", 0.5434, 0.77, 1.0658], ["H", "1a", 0.6402, 0.3687, 0.3877], ["H", "1a", 0.5562, 0.1913, 0.4088], ["H", "1a", 0.4908, 0.1248, 0.655], ["H", "1a", 0.5543, 0.1264, 0.8239], ["H", "1a", 0.6309, 0.7549, 0.4712], ["H", "1a", 0.7583, 0.621, 0.0446], ["H", "1a", 0.6838, 0.4048, 0.1315], ["H", "1a", 0.6504, 0.2253, 0.1235], ["H", "1a", 0.7353, 0.5139, 0.5549], ["H", "1a", 0.8269, 0.7698, 0.9221], ["H", "1a", 0.7835, 0.9974, 0.9997], ["H", "1a", 0.8271, 0.8938, 0.4971], ["H", "1a", 0.8176, 0.0741, 0.6884], ["H", "1a", 0.8303, 0.6016, 0.2829], ["O", "1a", 0.0168, 0.2497, 0.8187], ["O", "1a", 0.067, 0.8929, 0.0987], ["O", "1a", 0.1445, 0.4255, 0.2827], ["O", "1a", 0.4901, 0.8538, 0.7933], ["O", "1a", 0.4475, 0.5887, 0.3065], ["O", "1a", 0.5, 0.6464, 0.9136], ["O", "1a", 0.7027, 0.9557, 0.2563], ["O", "1a", 0.7259, 0.2846, 0.6763], ["N", "1a", 0.0155, 0.6435, 0.2801]], "relaxed_in": "r²SCAN+rVV10", "starting_structure": "a measured one from the Crystallography Open Database"}, "values": {"electron_mass_mₑ": 3.0, "electron_masses_by_direction_mₑ": {"along a": 1.1, "at 2° from b": 12, "normal to the ab plane": "over 50"}, "electron_density_of_states_mass_mₑ": 4.9, "effective_density_of_conduction_states_at_300_K_per_cm3": 2.7e+20, "conduction_bottom_at": "zone-boundary point k = (0.5, 0.5, 0.5)", "distance_to_the_next_conduction_band_eV": 0.71, "hole_mass_mₑ": "over 50", "hole_masses_by_direction_mₑ": {"at 2° from [1−10]": 21, "at 4° from c": "over 50", "at 29° from the normal to the bc plane": "over 50"}, "hole_density_of_states_mass_mₑ": 17, "effective_density_of_valence_states_at_300_K_per_cm3": 1.7e+21, "valence_top_at": "zone-boundary point k = (0.5, 0, 0.5)", "distance_to_the_next_valence_band_eV": 0.43}, "ground_state": {"method": "r²SCAN+rVV10", "program": "dft", "energy_above_hull_meV_per_atom": 170, "magnetic_order": "none"}, "notes_on_the_results": {"notes": ["Electrons, whose edge lies at the zone-boundary point k = (0.5, 0.5, 0.5): 1.07 mₑ along a, 12.2 at 2° from b and 2200 normal to the ab plane, with a harmonic mean of 2.95. Their density-of-states mass, with all bands and valleys, is 4.87 mₑ. At the edge's own wavevector, the next band lies 0.85 eV higher. Among the states within 0.1 eV of the edge, that vertical distance falls to about 0.71 eV.", "Holes, whose edge lies at the zone-boundary point k = (0.5, 0, 0.5): 21.3 mₑ at 2° from [1−10], 120 at 4° from c and 410 at 29° from the normal to the bc plane, with a harmonic mean of 52. Their density-of-states mass, with all bands and valleys, is 16.6 mₑ. At the edge's own wavevector, the next band lies 0.46 eV lower. Among the states within 0.1 eV of the edge, that vertical distance falls to about 0.43 eV.", "The remaining notes are on the crystal's structure and ground state.", "The crystal's relaxation moved far from the starting structure.", "Its volume ends 9% smaller and its cell's c ends 7% shorter than in the measured structure from which it began. The calculation leaves out thermal and zero-point expansion."], "on_the_method": {"known_error": "We have no test on crystals of molecules or on bands as narrow as its holes', whose masses depend strongly on the functional, and whose real carriers often hop as small polarons."}}, "run_times": {"this_property": ["r²SCAN+rVV10 single point with band energies, 6 runs (53 atoms, 20 k-points): from 13 s (bands at 1 k-point) to 3.4 min (bands at 320 k-points) on 16 vCPUs (Intel Xeon), summing to 7.7 min.", "BoltzTraP2, band interpolation and Boltzmann transport (53 atoms, 3 bands, 534 irreducible k-points): 7 s on 4 vCPUs (AMD EPYC).", "Together these used 2.1 vCPU-hours."]}}